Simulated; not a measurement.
{"reaction": "[TaO(OH)₃(H₂O)₂] + C₂H₆O₂ ⇌ [Ta(C₂H₄O₂)(OH)₃(H₂O)] + 2 H₂O", "what": "Exchange of hydroxide, oxide or water for C₂H₆O₂, to give Ta(V) with 1 × ethylene glycol, at a net charge of 0", "ligand": {"name": "ethylene glycol", "as_a_neutral_molecule": "C₂H₆O₂", "SMILES_without_its_movable_protons,_and_with_its_donors_numbered": "[O-:1]CC[O-:2]"}, "about": "An equilibrium in water at 25 °C and infinite dilution, of the sort that decides what wet etches, cleans and polishes dissolve and keep in solution. A complex here has one central atom, and is given in its lowest form found, with whatever number of bound waters that has. Ions and ligands are crossed to fill series, so many of these species would really precipitate, polymerise or react further, or form too slowly to be seen, and none of that is considered.", "series": ["Exchange of hydroxide, oxide or water for C₂H₆O₂, to give M(V) with 1 × ethylene glycol, at a net charge of 0", "Exchange of hydroxide, oxide or water for L, with a charge of 0, to give Ta(V) with 1 × L, at a net charge of 0", "Exchange of hydroxide, oxide or water for C₂H₆O₂, to give Ta(V) with n × ethylene glycol, at a net charge of 0", "Exchange of hydroxide, oxide or water for C₂H₆O₂, to give Ta(V) with 1 × ethylene glycol, at a net charge of q"], "method": {"solvent": "There are two models of the water, both inside a continuum. The fuller one gives each solute 12 explicit outer waters, beyond any that are bound to its centre. The other has no outer waters. The continuum has no hydrogen bonds, and hydrates small or highly charged ions too weakly, so without outer waters a reaction that neutralises charge is often too favourable by many powers of ten.", "structures": "The learned potential OrbMol-v2, with a cheap continuum and corrections from DFT, searched the number of bound waters, the donors, the protons' places, the shape and the conformation. The lowest forms were then relaxed in B3LYP-D4 by PySCF, in C-PCM water with SMD's radii, with def2-SVP on H to F, def2-TZVP on heavier atoms (less the main groups' f functions), and diffuse functions on N, chalcogens and halogens. They were ranked by their free energy in ωB97M-V, the main method, less 8 kJ/mol for each bound water, which is our estimate of its gain from outer waters. The lowest was given outer waters, as were any close second and any likely form with one or two more bound waters, which may last only among outer ones. The lowest of those was then taken, by that method and the potential's vibrations, or by DFT's own where those were in doubt. It's used in every method. The model with no outer waters uses the form from which that cluster was begun, which needn't be its own lowest. Except under its clusters, a species is described below as it is with no outer waters.", "outer_waters": "The learned potential searched about 250 arrangements of the outer waters on that form, and B3LYP-D4 relaxed the whole of the likeliest cluster in which the solute keeps its protons and ligands. Its vibrations are from one-sided differences of DFT's forces, less the potential's estimate of their anharmonic error. A solute X has the chemical potential of X(H₂O)₁₂, less that of (H₂O)₁₂ at a twelfth of the liquid's concentration. One minimum so stands for the liquid's many arrangements. Bound waters may come off as it relaxes, which leaves more than 12 outer ones, and those further ones are subtracted at water's own chemical potential. The solute's conformation isn't searched again among the waters, so it may keep an inner hydrogen bond that they would really open. A free ligand, or an ion with only water's ligands, usually has the mean of two or three independent searches. Any CCSD(T) value with outer waters is ωB97M-V's, plus what CCSD(T) changes in the reaction without them, in which each proton is for this counted as H₃O⁺ less H₂O. There is none if a species has another form among the waters.", "free_energies": "All methods share the terms for nuclear motion: a rigid rotor with B3LYP-D4's unscaled harmonic vibrations, from differences of its forces, with Grimme's free-rotor entropy for modes under about 100 cm⁻¹. Small imaginary wavenumbers, which waters' nearly free turns often give, count as real. The terms include the spin's multiplicity and the symmetry number, which for a complex and its clusters is that of its donors on the nearest ideal polyhedron, halved if it's chiral and its ligand isn't. A linear complex has the whole molecule's, if that is larger. Other forms, conformers and orbital degeneracy aren't counted. Solutes are at 1 mol/L, and water is the pure liquid.", "stand_ins": "So it searched again, with a closed-shell element standing in for the centre, for the outer waters of [TaO(OH)₃(H₂O)₂], and for the outer waters of [Ta(C₂H₄O₂)(OH)₃(H₂O)]. DFT relaxed both results with the real element, and the second was taken if it was clearly lower or a new form.", "energies": "Final energies are single points by PySCF, in the def2-TZVPD basis with density fitting, in SMD's continuum of water at 25 °C, with SMD18's radii for Br and I and at least 2 Å for each metal. Elements past Kr have def2's scalar-relativistic core potentials, and there is no other relativity, no spin–orbit coupling and no counterpoise correction. The second continuum is C-PCM, with 1.2 times the van der Waals radii (1.32 Å for H, and at least 2.4 Å for metals) and no surface tensions. The values in a vacuum are on the same structures. There most ions with two or more negative charges don't bind their last electrons, which only the basis holds in. CCSD(T) is a composite estimate of its basis limit in a vacuum, with ωB97M-V's solvation energy added: Hartree–Fock in quadruple zeta, MP2's correlation extrapolated from triple and quadruple zeta (both by PySCF), and Psi4's DLPNO-CCSD(T) less its local MP2 in triple zeta, with its normal cut-offs, but for a tight one on pairs and looser ones on triples. The bases are jun-cc-pV(n+d)Z for H, B to F and Al to Cl, cc-pwCVnZ for the d block, and aug-cc-pwCVnZ less its highest diffuse shell for the heavier p block, with core potentials from Cu on. The d block's outer cores and the heavier p block's d shells are correlated, and other cores are frozen. On 14 small reactions of ours, the local approximation was 0.014 eV (0.6% of their mean size) from canonical CCSD(T) on average, and at most 0.04 eV (3%), and bound every complex a little too weakly. ωB97M-V was repeated in def2-QZVPPD, as a check of the basis. Psi4 repeated ωB97M-V as a second code, with PCMSolver's IEF-PCM on the same spheres, in the median of five tilings. It began from PySCF's orbitals in a small basis, and took from PySCF SMD's surface tensions and any core potentials' integrals. The local approximation can err more for a metal's oxo ions than for other species. On seven such reactions it was within 0.04 eV of canonical CCSD(T) for four, and off by 1.0, 2.2 and 2.3 powers of ten for the rest, the last being for HMnO₄'s pKa with no outer waters, which it puts at −2.0 against the canonical −4.3 (about 50% off).", "water": "With outer waters, a water molecule's chemical potential is the step from (H₂O)₁₂ to (H₂O)₁₃, by the means of about 16 searches of each. Without them, it's that of one molecule in the continuum, at 55.34 mol/L.", "properties": "Charges, spins and Wiberg's bond orders are of ωB97M-V's orbitals in SMD, in intrinsic atomic orbitals that are built on the free atoms' Hartree–Fock orbitals. The frontier levels are that calculation's too, where the lowest empty one is often a diffuse state, and the dipole is about the centre of mass.", "tests": "Of 464 species that were searched again with twice the starts, 13 came out over 14 kJ/mol lower with outer waters, which is 2.5 powers of ten in a constant, and 13 as much higher. The largest fall was 25 kJ/mol. Of 925 searches of outer waters on ions that had several, 1 ended over 25 kJ/mol above their middle one, or the lower of two. Such a stray is left out, but wouldn't be noticed in a complex with a ligand, which nearly always has only one. In 189 reactions with no outer waters, ωB97M-V/def2-QZVPPD was 2.9 kJ/mol from the main method on average (4.2% of their free energies' mean size). In 189 reactions with no outer waters, ωB97M-V by Psi4 was 0.9 kJ/mol from the main method on average (1.3% of their free energies' mean size).", "runs": "The runs below include those on rival forms, whose warnings needn't apply to the forms that are used."}, "results": [{"model": "with 12 outer waters", "equation": "[TaO(OH)₃(H₂O)₂] + C₂H₆O₂ ⇌ [Ta(C₂H₄O₂)(OH)₃(H₂O)] + 2 H₂O", "known_error": "We found too few measured constants of this sort to check it. As a rough guide, this is the check of our binding constants. Against 553 binding constants that were measured, or follow from measured constants, ωB97M-V's values with 12 outer waters were 2.5 powers of ten off on average (50% of their mean size), with a mean error of +1.8.", "scatter": "Independent searches of one solute's outer waters scatter by about 6 kJ/mol, which here is a standard deviation of about 1.4 in the value.", "log₁₀ K of exchange": {"ωB97M-V": 5.1, "PBE0-D3(BJ)": 6.5, "r²SCAN-D4": 6.1}}, {"model": "with no outer waters", "equation": "[TaO(OH)₃(H₂O)₂] + C₂H₆O₂ ⇌ [Ta(C₂H₄O₂)(OH)₃(H₂O)] + 2 H₂O", "known_error": "We found too few measured constants of this sort to check it. As a rough guide, this is the check of our binding constants. Against 553 binding constants that were measured, or follow from measured constants, ωB97M-V's values with no outer waters were 9.3 powers of ten off on average (185% of their mean size), with a mean error of +9.3.", "log₁₀ K of exchange": {"ωB97M-V": 4.9, "PBE0-D3(BJ)": 5.2, "r²SCAN-D4": 5.5, "LC-ωPBE-D3(BJ)": 5.7}, "in_another_continuum": {"ωB97M-V in C-PCM": 7.4}, "repeats": {"ωB97M-V": 4.89, "ωB97M-V/def2-QZVPPD": 4.82, "ωB97M-V by Psi4": 4.99}}], "free_energy's_parts_kJ_per_mol": {"ωB97M-V energy in a vacuum": -120.1, "ωB97M-V SMD solvation": 107.1, "B3LYP-D4 nuclear motion, with spin and symmetry": -15.0, "total with no outer waters": -27.9, "ωB97M-V change to the model with outer waters": -1.4, "total with 12 outer waters": -29.4}, "species": [{"species": "[TaO(OH)₃(H₂O)₂]", "spin": "singlet", "coordination_number": 6, "shape": "distorted octahedral", "opposite_each_other": ["H₂O and O", "H₂O and OH", "OH and OH"], "bonds_to_the_centre": [{"donor": "O", "B3LYP-D4_lengths_Å": [1.771], "ωB97M-V_bond_orders": [1.7]}, {"donor": "OH", "B3LYP-D4_lengths_Å": [1.96, 1.98, 1.981], "ωB97M-V_bond_orders": [0.83, 0.78, 0.77]}, {"donor": "H₂O", "B3LYP-D4_lengths_Å": [2.268, 2.445], "ωB97M-V_bond_orders": [0.3, 0.19]}], "ωB97M-V_charges_e": {"Ta": 1.89, "OH, on average": -0.46, "H₂O, on average": 0.16, "O": -0.81}, "most_positive_proton": {"on": "O", "ωB97M-V_charge_e": 0.441, "B3LYP-D4_bond_length_Å": 0.971}, "ωB97M-V_levels_eV": {"highest filled": -10.552, "lowest empty": 0.612}, "ωB97M-V_dipole_D": 18.75, "ωB97M-V_SMD_solvation_energy_kJ_per_mol": -246.6, "CCSD_T1_diagnostic": 0.0189, "B3LYP-D4_zero_point_energy_kJ_per_mol": 237.2, "symmetry_number": 1, "searched": {"relaxations by the learned potential": 264, "constitutions ranked by DFT": 14, "forms that DFT began to relax": 7}, "other_forms": [{"form": "[Ta(OH)₅(H₂O)]", "spin": "singlet", "shape": "octahedral", "donors": {"OH": 5, "H₂O": 1}, "free_energy_above_it_with_no_outer_waters_kJ_per_mol": {"ωB97M-V": -6.3, "PBE0-D3(BJ)": -4.6, "r²SCAN-D4": -7.1, "LC-ωPBE-D3(BJ)": -8.1}}, {"form": "[Ta(OH)₅]", "spin": "singlet", "shape": "trigonal bipyramidal", "donors": {"OH": 5}, "free_energy_above_it_with_no_outer_waters_kJ_per_mol": {"ωB97M-V": 4.1, "PBE0-D3(BJ)": -0.4, "r²SCAN-D4": 3.8, "LC-ωPBE-D3(BJ)": -0.5}}], "forms_compared_with_outer_waters": {"about": "Each is from its own search, and as DFT left it. Their free energies are by ωB97M-V and the learned potential's vibrations, and are unsure by about 10 kJ/mol. ", "forms": [{"form": "[TaO(OH)₃(H₂O)₂]", "spin": "singlet", "shape": "octahedral", "donors": {"OH": 3, "H₂O": 2, "O": 1}, "free_energy_kJ_per_mol": 0}, {"form": "[Ta(OH)₅(H₂O)]", "spin": "singlet", "shape": "octahedral", "donors": {"OH": 5, "H₂O": 1}, "free_energy_kJ_per_mol": 1}]}, "its_clusters_with_outer_waters": [{"hydrogen_bonds_given_to_the_outer_waters": 6, "hydrogen_bonds_taken_from_them": 4, "ωB97M-V_charge_on_them_e": 0.1, "B3LYP-D4_bonds_to_the_centre_Å": {"O": [1.796], "OH": [1.96, 1.962, 2.007], "H₂O": [2.196, 2.381]}, "ωB97M-V_chemical_potential_less_that_with_no_outer_waters_kJ_per_mol": -24.8}, {"hydrogen_bonds_given_to_the_outer_waters": 7, "hydrogen_bonds_taken_from_them": 6, "ωB97M-V_charge_on_them_e": 0.1, "B3LYP-D4_bonds_to_the_centre_Å": {"O": [1.787], "OH": [1.928, 1.988, 2.009], "H₂O": [2.242, 2.423]}, "ωB97M-V_chemical_potential_less_that_with_no_outer_waters_kJ_per_mol": -14.5}]}, {"species": "C₂H₆O₂", "spin": "singlet", "the_ligands'_movable_protons_are_on": {"alcohol O": 2}, "most_positive_proton": {"on": "O", "ωB97M-V_charge_e": 0.4, "B3LYP-D4_bond_length_Å": 0.97}, "ωB97M-V_most_negative_donor's_charge_e": -0.66, "ωB97M-V_levels_eV": {"highest filled": -10.149, "lowest empty": 1.141}, "ωB97M-V_dipole_D": 3.26, "ωB97M-V_SMD_solvation_energy_kJ_per_mol": -40.4, "CCSD_T1_diagnostic": 0.0103, "B3LYP-D4_zero_point_energy_kJ_per_mol": 222.2, "symmetry_number": 1, "searched": {"relaxations by the learned potential": 132, "constitutions ranked by DFT": 1, "forms that DFT began to relax": 4}, "its_clusters_with_outer_waters": [{"hydrogen_bonds_given_to_the_outer_waters": 2, "hydrogen_bonds_taken_from_them": 3, "ωB97M-V_charge_on_them_e": -0.06, "ωB97M-V_chemical_potential_less_that_with_no_outer_waters_kJ_per_mol": 10.6}, {"hydrogen_bonds_given_to_the_outer_waters": 2, "hydrogen_bonds_taken_from_them": 3, "ωB97M-V_charge_on_them_e": -0.03, "ωB97M-V_chemical_potential_less_that_with_no_outer_waters_kJ_per_mol": 19.2}, {"hydrogen_bonds_given_to_the_outer_waters": 2, "hydrogen_bonds_taken_from_them": 3, "ωB97M-V_charge_on_them_e": -0.04, "ωB97M-V_chemical_potential_less_that_with_no_outer_waters_kJ_per_mol": 11.1}]}, {"species": "[Ta(C₂H₄O₂)(OH)₃(H₂O)]", "spin": "singlet", "coordination_number": 6, "shape": "distorted octahedral", "opposite_each_other": ["H₂O and OH", "OH and alcohol O of C₂H₄O₂", "OH and alcohol O of C₂H₄O₂"], "bonds_to_the_centre": [{"donor": "alcohol O of C₂H₄O₂", "B3LYP-D4_lengths_Å": [1.973, 1.995], "ωB97M-V_bond_orders": [0.81, 0.75]}, {"donor": "OH", "B3LYP-D4_lengths_Å": [1.933, 1.946, 1.958], "ωB97M-V_bond_orders": [0.91, 0.88, 0.84]}, {"donor": "H₂O", "B3LYP-D4_lengths_Å": [2.334], "ωB97M-V_bond_orders": [0.26]}], "ωB97M-V_charges_e": {"Ta": 1.96, "C₂H₄O₂": -0.9, "OH, on average": -0.41, "H₂O": 0.17}, "most_positive_proton": {"on": "O", "ωB97M-V_charge_e": 0.437, "B3LYP-D4_bond_length_Å": 0.971}, "ωB97M-V_levels_eV": {"highest filled": -9.81, "lowest empty": 0.753}, "ωB97M-V_dipole_D": 7.45, "ωB97M-V_SMD_solvation_energy_kJ_per_mol": -118.4, "CCSD_T1_diagnostic": 0.0177, "B3LYP-D4_zero_point_energy_kJ_per_mol": 330.5, "symmetry_number": 1, "searched": {"relaxations by the learned potential": 176, "constitutions ranked by DFT": 27, "forms that DFT began to relax": 9}, "other_forms": [{"form": "[Ta(C₂H₅O₂)(OH)₄]", "spin": "singlet", "shape": "octahedral", "donors": {"alcohol O of C₂H₅O₂": 1, "alcohol OH of C₂H₅O₂": 1, "OH": 4}, "the_ligands'_movable_protons_are_on": {"alcohol O, bound to the centre": 1}, "free_energy_above_it_with_no_outer_waters_kJ_per_mol": {"ωB97M-V": 6.4, "PBE0-D3(BJ)": 9.4, "r²SCAN-D4": 9.6, "LC-ωPBE-D3(BJ)": 6.4}}, {"form": "[Ta(C₂H₅O₂)(OH)₄(H₂O)]", "spin": "singlet", "shape": "octahedral", "donors": {"alcohol O of C₂H₅O₂": 1, "OH": 4, "H₂O": 1}, "the_ligands'_movable_protons_are_on": {"alcohol O": 1}, "free_energy_above_it_with_no_outer_waters_kJ_per_mol": {"ωB97M-V": 14.6, "PBE0-D3(BJ)": 15.6, "r²SCAN-D4": 13.4, "LC-ωPBE-D3(BJ)": 17.4}}], "B3LYP-D4_harmonic_wavenumbers_cm⁻¹": "64 95 112 121 148 165 170 195 206 216 238 256 260 274 306 382 429 450 466 474 535 560 597 610 624 631 670 877 928 1064 1084 1131 1239 1243 1355 1376 1465 1470 1575 3005 3014 3067 3080 3745 3802 3820 3828 3833", "B3LYP-D4_atoms_Å": "Ta 0.000 0.000 0.000; O -1.665 0.746 -0.808; C -2.629 1.365 0.026; C -2.492 0.723 1.412; O -1.119 0.411 1.573; H -2.422 2.449 0.081; H -3.646 1.229 -0.380; H -2.831 1.400 2.213; H -3.085 -0.208 1.473; O 1.143 -1.151 1.096; O 0.507 -0.589 -1.784; O 1.149 1.554 -0.010; O -1.275 -1.955 0.000; H 0.870 -1.778 1.781; H -0.774 -2.773 -0.155; H 1.249 2.126 0.767; H -0.043 -0.866 -2.530; H -2.003 -1.964 -0.643", "forms_compared_with_outer_waters": {"about": "Each is from its own search, and as DFT left it. Their free energies are by ωB97M-V and the learned potential's vibrations, and are unsure by about 10 kJ/mol. ", "forms": [{"form": "[Ta(C₂H₄O₂)(OH)₃(H₂O)]", "spin": "singlet", "shape": "octahedral", "donors": {"alcohol O of C₂H₄O₂": 2, "OH": 3, "H₂O": 1}, "free_energy_kJ_per_mol": 0}, {"form": "[Ta(C₂H₅O₂)(OH)₄(H₂O)]", "spin": "singlet", "shape": "octahedral", "donors": {"alcohol O of C₂H₅O₂": 1, "OH": 4, "H₂O": 1}, "the_ligands'_movable_protons_are_on": {"alcohol O": 1}, "free_energy_kJ_per_mol": 10}, {"form": "[Ta(C₂H₅O₂)(OH)₄]", "spin": "singlet", "shape": "octahedral", "donors": {"alcohol O of C₂H₅O₂": 1, "alcohol OH of C₂H₅O₂": 1, "OH": 4}, "the_ligands'_movable_protons_are_on": {"alcohol O, bound to the centre": 1}, "free_energy_kJ_per_mol": 17}, {"form": "[Ta(C₂H₄O₂)(OH)₃(H₂O)₂]", "spin": "singlet", "shape": "pentagonal bipyramidal", "donors": {"alcohol O of C₂H₄O₂": 2, "OH": 3, "H₂O": 2}, "free_energy_kJ_per_mol": 35}]}, "its_clusters_with_outer_waters": [{"hydrogen_bonds_given_to_the_outer_waters": 5, "hydrogen_bonds_taken_from_them": 6, "ωB97M-V_charge_on_them_e": 0.05, "B3LYP-D4_bonds_to_the_centre_Å": {"alcohol O of C₂H₄O₂": [2.034, 2.047], "OH": [1.911, 1.926, 1.934], "H₂O": [2.267]}, "ωB97M-V_chemical_potential_less_that_with_no_outer_waters_kJ_per_mol": -25.5}], "the_first_cluster's_B3LYP-D4_atoms_Å": "Ta 0.000 0.000 0.000; O -1.714 0.757 -0.824; C -2.606 1.459 0.034; C -2.533 0.778 1.395; O -1.170 0.427 1.608; H -2.282 2.513 0.110; H -3.630 1.438 -0.372; H -2.887 1.439 2.202; H -3.148 -0.140 1.401; O 1.221 -0.975 1.100; O 0.493 -0.592 -1.774; O 1.013 1.638 -0.035; O -1.209 -1.917 0.070; H 1.164 -1.760 1.705; H -0.707 -2.774 0.047; H 1.435 2.063 0.765; H -0.063 -0.897 -2.542; H -1.883 -1.949 -0.657; O 0.848 -3.157 2.625; H 0.590 -3.678 1.837; H 0.013 -2.759 2.970; O 0.293 -4.158 0.051; H 0.947 -3.860 -0.630; H -0.099 -4.977 -0.288; O 2.044 2.756 2.157; H 2.883 2.340 2.407; H 1.375 2.405 2.802; O -1.243 0.678 -5.376; H -1.233 1.271 -4.577; H -0.483 0.959 -5.909; O -1.273 -1.624 3.490; H -2.161 -1.997 3.387; H -1.220 -0.907 2.814; O -1.272 2.203 -3.130; H -0.363 2.537 -2.953; H -1.470 1.646 -2.339; O -2.926 -1.433 -1.977; H -2.637 -0.543 -1.666; H -2.314 -1.605 -2.728; O 1.885 -2.981 -1.831; H 2.835 -2.886 -1.665; H 1.505 -2.071 -1.751; O -0.910 -1.554 -3.851; H -0.307 -2.258 -4.186; H -0.968 -0.839 -4.532; O -0.003 1.779 3.649; H 0.220 1.125 4.328; H -0.435 1.259 2.924; O 1.289 3.025 -2.382; H 1.983 2.591 -2.900; H 1.259 2.527 -1.529; O 0.955 -3.514 -4.394; H 0.599 -4.415 -4.428; H 1.358 -3.430 -3.498"}], "run_times": ["a search by a learned potential (OrbMol-v2, with a cheap continuum), with single points by B3LYP-D4 in C-PCM water in PySCF, 3 runs (3 to 14 atoms): 18 to 81 s each on 8 vCPUs (AMD EPYC, Intel Xeon).", "relaxation of the likeliest forms by B3LYP-D4 in C-PCM water, in PySCF, 2 runs (14 to 21 atoms): 387 to 573 s each on 8 vCPUs (AMD EPYC, Intel Xeon).", "a search by a learned potential (OrbMol-v2, with a cheap continuum), with single points and forces by B3LYP-D4 in C-PCM water in PySCF, 2 runs (20 to 24 atoms): 181 to 516 s each on 8 vCPUs (AMD EPYC).", "relaxation of the likeliest forms by B3LYP-D4 in C-PCM water, in PySCF, 3 runs (3 to 11 atoms): 17 to 72 s each on 4 vCPUs (AMD EPYC, Intel Xeon).", "vibrations by B3LYP-D4 in C-PCM water, in PySCF, 3 runs (3 to 11 atoms): 5 to 230 s each on 4 vCPUs (AMD EPYC, Intel Xeon).", "def2-TZVPD single points in PySCF, in four functionals in SMD water, and in ωB97M-V also in C-PCM and a vacuum, 13 runs (3 to 21 atoms): 11 to 795 s each on 4 vCPUs (AMD EPYC).", "vibrations by B3LYP-D4 in C-PCM water, in PySCF, 5 runs (14 to 21 atoms): 143 to 706 s each on 16 vCPUs (AMD EPYC, Intel Xeon).", "a search for forms with more bound waters by a learned potential (OrbMol-v2, with a cheap continuum), with single points by B3LYP-D4 in C-PCM water in PySCF, 2 runs (17 to 21 atoms): 41 to 71 s each on 8 vCPUs (AMD EPYC).", "a search of outer waters by a learned potential (OrbMol-v2, with a cheap continuum), 11 runs (46 to 57 atoms): 451 to 1,142 s each on 32 vCPUs (AMD EPYC, Intel Xeon).", "relaxation with outer waters by B3LYP-D4 in C-PCM water, in PySCF, 19 runs (46 to 57 atoms): 384 to 1,453 s each on 16 vCPUs (AMD EPYC, Intel Xeon).", "a search of outer waters by a learned potential (OrbMol-v2, with a cheap continuum), with a closed-shell stand-in for the centre, 8 runs (50 to 57 atoms): 758 to 1,731 s each on 32 vCPUs (AMD EPYC, Intel Xeon).", "def2-TZVPD single points in PySCF, in three functionals in SMD water, 9 runs (46 to 54 atoms): 429 to 1,826 s each on 16 vCPUs (AMD EPYC, Intel Xeon).", "vibrations with outer waters by B3LYP-D4 in C-PCM water, in PySCF, 9 runs (46 to 54 atoms): 1,143 to 2,603 s each on 32 vCPUs (AMD EPYC, Intel Xeon).", "def2-TZVPD single points in PySCF, in three functionals in SMD water, 2 runs (57 atoms): 697 to 783 s each on 32 vCPUs (AMD EPYC, Intel Xeon).", "ωB97M-V/def2-QZVPPD single point in SMD water, in PySCF, 3 runs (3 to 14 atoms): 8 to 201 s each on 4 vCPUs (AMD EPYC).", "ωB97M-V/def2-QZVPPD single point in SMD water, in PySCF (18 atoms): 194 s on 8 vCPUs (AMD EPYC)."]}